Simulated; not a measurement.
{"formula": "(NH4)2FeCl5·H2O", "space_group": "Pnma", "property": "effective masses", "method": {"name": "r²SCAN+U+rVV10 without spin–orbit coupling or phonons, as the bare bands' conductivity masses, averaged over each edge's carriers at 300 K", "program": "The DFT code and BoltzTraP2 26.3.1", "known_error": "We have no test on magnets or on crystals of molecules or on bands as narrow as its electrons', whose masses depend strongly on the functional and the U, and whose real carriers often hop as small polarons."}, "notes": ["A carrier's mass is the harmonic mean over directions.", "The distance to the next band is the least at one k-point, among the states within 0.1 eV of the edge.", "The moments are held in their order, which a real crystal may have lost at 300 K. Another order, even of nearly the same energy, can halve or double a heavy mass.", "Values are capped at 50 mₑ. A heavier mass is only rough, and the interpolation's noise can make it far too light.", "These masses can depend strongly on the U, and with the same U two codes differed by a quarter in one of our tests. Real carriers in such a crystal may hop as small polarons, which are left out.", "Coordinates of k are in the reciprocal axes of the conventional cell.", "The remaining notes are on the crystal's structure and ground state.", "In our tests on oxides, the gap in r²SCAN with a U missed measured ones by 0.5 eV on average, and was about as often too wide as too narrow.", "r²SCAN+U+rVV10 can choose the wrong magnetic order, or give one to a crystal that really has none."], "structure": {"cell": {"a": 13.308, "b": 9.951, "c": 6.861}, "sites": [["N", "8d", 0.1387, 0.0076, 0.1706], ["H", "8d", 0.0355, 0.6708, 0.5502], ["H", "8d", 0.1116, 0.581, 0.1144], ["H", "8d", 0.1013, 0.0877, 0.1094], ["H", "8d", 0.1289, 0.4913, 0.3189], ["H", "8d", 0.2142, 0.0163, 0.1423], ["Fe", "4c", 0.1259, 0.25, 0.6771], ["O", "4c", 0.5043, 0.25, 1.0184], ["Cl", "4c", 0.006, 0.25, 0.9532], ["Cl", "4c", 0.2366, 0.25, 0.4172], ["Cl", "4c", 0.2562, 0.25, 0.8988], ["Cl", "8d", 0.1092, 0.0093, 0.6674]], "relaxed_in": "r²SCAN+U+rVV10 (U = 2.5 eV on Fe)", "starting_structure": "a measured one from the Crystallography Open Database"}, "values": {"electron_mass_mₑ": "over 50", "electron_masses_by_direction_mₑ": {"along a": "over 50", "along b": "over 50", "along c": "over 50"}, "electron_density_of_states_mass_mₑ": 25, "effective_density_of_conduction_states_at_300_K_per_cm3": 3.2e+21, "conduction_bottom_at": "zone-boundary point k = (0, 0.5, 0)", "distance_to_the_next_conduction_band_of_its_spin_eV": 0.0, "hole_mass_mₑ": 2.2, "hole_masses_by_direction_mₑ": {"along c": 0.73, "along a": "over 50", "along b": "over 50"}, "hole_density_of_states_mass_mₑ": 7.6, "effective_density_of_valence_states_at_300_K_per_cm3": 5.2e+20, "valence_top_at": "Γ", "distance_to_the_next_valence_band_of_its_spin_eV": 0.0}, "ground_state": {"method": "r²SCAN+U+rVV10", "program": "dft", "energy_above_hull_meV_per_atom": 0, "magnetic_order": "antiferromagnetic"}, "notes_on_the_results": {"notes": ["Electrons, whose edge lies at the zone-boundary point k = (0, 0.5, 0): 280 mₑ along a, 510 along b and 1000 along c, with a harmonic mean of 460. Their density-of-states mass, with all bands and valleys, is 25.1 mₑ. At the edge's own wavevector, the next band of its spin lies 0.01 eV higher. Among the states within 0.1 eV of the edge, that vertical distance falls to zero.", "The valence band comes within 0.02 eV of its top at the zone-boundary point k = (0, 0.5, 0) too.", "Holes, whose edge lies at Γ: 0.73 mₑ along c, 66 along a and 3900 along b, with a harmonic mean of 2.17. Their band comes within 0.02 eV of that edge at the zone-boundary point k = (0, 0.5, 0), where the gap counts as direct. Their density-of-states mass, with all bands and valleys, is 7.56 mₑ. At the edge's own wavevector, the next band of its spin lies 0.01 eV lower. Among the states within 0.1 eV of the edge, that vertical distance falls to zero."]}, "run_times": {"this_property": ["r²SCAN+U+rVV10 single point with band energies, 7 runs (76 atoms, 54 k-points, spin-polarised): from 1.9 min (bands at 20 k-points) to 9.8 min (bands at 160 k-points) on 16 vCPUs (Intel Xeon), summing to 48 min.", "BoltzTraP2, band interpolation and Boltzmann transport (76 atoms, 34 bands, 247 irreducible k-points): 6 s on 4 vCPUs (Intel Xeon).", "Together these used 13 vCPU-hours."]}}